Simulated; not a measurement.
{"formula": "La2Pd4Al3Si", "space_group": "P-4m2", "property": "orbital make-up of the electronic states", "method": {"name": "r²SCAN, with Löwdin's projections of the states", "program": "our DFT code", "known_error": "In our tests on 61 crystals, our DFT code and VASP agreed within 0.05 eV on a centre and 1 point on a share nine times in ten, but another choice of orbitals often changes a share by 10 to 60% of itself, and typically moves a centre by 0.1 eV, or by 0.3 for an early metal's d and 0.7 for a metal's p."}, "notes": ["Our DFT code projects the states on free atoms' orbitals, made orthogonal by Löwdin's method, and our own script averages over energy, so counts and shares are approximate.", "A shell's centre is the mean energy of the middle 80% of its filled states, over all its element's atoms, and its marks are the means around their 10% and 90% points. Its count includes its share of the bonds, so a formally empty shell has one too.", "Energies are from the Fermi level, and states are counted down to −12 eV, or −17 for La 5d, Al 3p and Si 3p. A shell may have gaps between its marks, so its centre is a mean and needn't be a level. Weight in a distant band can pull a mark far out, and the centre too.", "Densities of states are of both spins, and are converged to about 5%, except beside narrow peaks and in dips. Those at the Fermi level are averaged over about 0.1 eV, so beside a steep edge they take in its tail.", "The rest of the states lies in shells that aren't named, such as most elements' outer s, or in no orbital, as between the atoms. Most metals' empty p shells aren't projected on, so their neighbours' counts and shares take in part of that weight.", "The d shell of La is wide enough to take in part of the neighbours' states, so its weight in the filled states and at the Fermi level can be too high.", "The f shell of La is empty in the free atom, so its count is mixed in from other states, and its weight in the filled states and at the Fermi level depends much on the projection."], "values": {"filled_shells": {"La 5d": {"electrons_per_atom": 2.1, "centre_eV": -2.41, "lower_mark_eV": -6.2, "upper_mark_eV": -0.3}, "La 4f": {"electrons_per_atom": 0.2, "centre_eV": -1.94, "lower_mark_eV": -4.9, "upper_mark_eV": -0.2}, "Pd 4d": {"electrons_per_atom": 9.3, "centre_eV": -3.73, "lower_mark_eV": -5.0, "upper_mark_eV": -2.4}, "Al 3p": {"electrons_per_atom": 2.0, "centre_eV": -2.68, "lower_mark_eV": -5.7, "upper_mark_eV": -0.3}, "Si 3p": {"electrons_per_atom": 2.8, "centre_eV": -3.05, "lower_mark_eV": -5.9, "upper_mark_eV": -0.6}}, "states_at_the_fermi_level_per_eV_per_atom": 0.64, "mean_states_per_eV_per_atom_in_ranges_from_the_fermi_level": {"−1.5 to 0 eV": 0.51, "−0.3 to 0 eV": 0.57, "0 to 0.3 eV": 0.6, "0 to 1.5 eV": 0.48}, "shares_at_the_fermi_level_percent": {"Al 3p": 36, "La 5d": 30, "Pd 4d": 14, "Si 3p": 6, "La 4f": 3, "the rest": 12}, "states_at_the_fermi_level_per_eV_per_atom_of_its_element": {"La 5d": 0.96, "La 4f": 0.09, "Pd 4d": 0.22, "Al 3p": 0.76, "Si 3p": 0.36}}, "structure": {"cell": {"a": 4.392, "c": 10.047}, "sites": [["La", "2g", 0, 0.5, 0.2545], ["Pd", "1a", 0, 0, 0], ["Pd", "1b", 0.5, 0.5, 0], ["Pd", "2g", 0, 0.5, 0.6233], ["Al", "1c", 0.5, 0.5, 0.5], ["Al", "2g", 0, 0.5, 0.8777], ["Si", "1d", 0, 0, 0.5]], "relaxed_in": "r²SCAN", "starting_structure": "a calculated one from the Alexandria database"}, "ground_state": {"method": "r²SCAN", "program": "our DFT code", "energy_above_hull_meV_per_atom": 39, "magnetic_order": "none"}, "notes_on_the_results": {"notes": ["Within 1.5 eV of the Fermi level the density of states, per eV and atom and averaged over about 0.1 eV, is highest (0.64) at +0.05 eV. Within 1.5 eV of the Fermi level it is lowest (0.33) at +1.15 eV."]}, "run_times": {"this_property": ["Our DFT code, r²SCAN single point with density of states (10 atoms, 256 k-points, 1,575-point k-mesh for the density of states): 28 s on 16 vCPUs (AMD EPYC)."]}}